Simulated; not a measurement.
{"material": "amorphous Al₄₆Nb₂₄Hf₂₂Ta₈ oxide", "family": "optical oxide films and glasses", "design": {"base": "Al", "second": "Ta", "second_percent": 8, "third": "Hf", "third_percent": 22, "fourth": "Nb", "fourth_percent": 24}, "nominal_atomic_percent": {"Al": 15.7, "Hf": 7.51, "Nb": 8.19, "O": 65.87, "Ta": 2.73}, "method": "One cell of this glass, which learned potentials quenched from the melt and DFT then relaxed. One cell's values scatter about the glass's. Springs kept the hot anions from pairing. So fast a quench leaves more disorder than a real glass has, and the composition may really crystallise or unmix. VASP then calculated the cells in r²SCAN+rVV10 at one k-point, without spin. A cell counts as relaxed if no force is over 0.15 eV/Å. A learned potential proposes how the ions follow a strain or a field, and directions in which it slides are pinned. That can leave one cell's modulus a fifth too high. The moduli are Voigt's averages, an upper bound. Neighbours are counted within 1.32 times the cation's usual distance to its three nearest anions, and their means are over the cations. The mean bond length averages each kind of bond's median. The formation energy is from the elements' crystals and molecules, whose runs had their own cutoff and k-meshes, with no correction. The electrons' responses are plain r²SCAN's. The spectrum is of independent electrons on a finer mesh, with the empty bands raised by HSE06's shift. Tauc's line is fitted where α is 30,000 to 200,000 per cm, and no gap is given where it ends well below the cells' lowest transitions. The index is at 633 nm, from ε∞ in a finite field, with that spectrum's dispersion.", "check_against_measurements": {"summary": "Against measurements on dense films and bulk glasses of oxides and oxynitrides, this method's mean error, and its root-mean-square error in a change, were: density 1% low and 5% (45 cases); Young's modulus 18% low and 21% (29 cases); index 1% high and 3% (34 cases); dielectric constant κ 3% low and 37% (76 cases); Tauc gap 13% low and 23% (31 cases, and 1 with no value). Over amorphous materials of all sorts, they were 1% high and 2% for 50 bond lengths, and 1% high and 13% for 53 coordination numbers. No formation energy or thermal conductivity was compared.", "properties": {"density": {"bar": "met", "least_change_taken_as_resolved": "12%"}, "Young's modulus": {"bar": "missed, with an error in a change of 21% (23% among films), against a bar of 11% and 64% for predicting no change", "least_change_taken_as_resolved": "26%"}, "refractive index": {"bar": "missed, with an error in a change of 4.1% among films, against a bar of 3.5% and 19% for predicting no change", "least_change_taken_as_resolved": "7%"}, "dielectric constant κ": {"bar": "missed, with an error in a change of 37% (45% among films), against a bar of 15% and 90% for predicting no change", "least_change_taken_as_resolved": "57%"}, "Tauc gap": {"bar": "missed, with an error in a change of 23%, against a bar of 9% and 39% for predicting no change", "least_change_taken_as_resolved": "26%"}, "mean bond length": {"bar": "missed, with an error in a change of 2.7% among films, against a bar of 2% and 22% for predicting no change", "least_change_taken_as_resolved": "4%"}, "mean coordination number": {"bar": "missed, with an error in a change of 13% (15% among films), against a bar of 10% and 69% for predicting no change", "least_change_taken_as_resolved": "17%"}}}, "atoms_in_the_cell": {"Al": 15, "Hf": 7, "Nb": 8, "O": 64, "Ta": 3}, "density_g_per_cm3": 5.461, "youngs_modulus_gpa": 112.095, "mean_coordination": 5.636, "mean_bond_length_angstrom": 1.957, "formation_energy_ev_per_atom": -3.196, "static_dielectric_constant": 16.001, "refractive_index": 1.958, "tauc_gap_ev": 4.493, "bulk_modulus_gpa": 84.847, "shear_modulus_gpa": 43.794, "electronic_dielectric_constant": 3.706, "hse06_gap_between_levels_at_gamma_ev": 4.407, "failures": [], "structure_from_the_learned_potential": {"cubic_cell_side_angstrom": 10.633, "positions_angstrom": {"Al": [[0.382, 0.913, 10.619], [8.251, 5.074, 1.653], [0.688, 4.321, 8.949], [10.29, 10.256, 2.557], [2.662, 2.178, 10.108], [7.584, 0.888, 1.663], [0.226, 0.201, 5.31], [3.574, 5.269, 9.037], [9.678, 6.926, 10.232], [1.709, 1.968, 2.657], [1.466, 8.566, 1.086], [9.698, 2.711, 2.594], [7.622, 8.181, 5.434], [7.658, 8.509, 0.775], [3.351, 4.726, 5.687]], "Hf": [[8.837, 3.47, 6.206], [0.197, 1.375, 7.905], [5.821, 3.561, 7.36], [0.741, 5.01, 4.247], [5.38, 3.706, 0.531], [5.977, 0.797, 10.0], [4.33, 7.43, 6.552]], "Nb": [[1.675, 7.712, 8.472], [6.36, 5.716, 4.268], [8.974, 9.36, 8.277], [3.066, 1.814, 5.32], [1.872, 7.931, 4.594], [5.841, 0.079, 6.874], [3.836, 6.035, 2.212], [4.317, 8.153, 10.445]], "O": [[6.177, 7.182, 5.709], [6.862, 4.487, 5.72], [9.042, 3.55, 1.207], [8.934, 9.015, 2.053], [3.736, 8.004, 4.698], [10.363, 10.128, 7.052], [7.05, 9.9, 5.547], [3.239, 8.05, 1.462], [0.8, 8.615, 2.854], [4.261, 3.102, 6.121], [1.754, 5.832, 8.616], [6.976, 0.588, 3.254], [2.117, 6.062, 5.577], [4.19, 4.182, 2.042], [1.712, 1.019, 9.187], [10.573, 3.439, 7.547], [4.222, 5.36, 7.145], [0.662, 3.373, 2.934], [1.467, 9.605, 5.058], [5.428, 6.767, 2.746], [7.108, 10.228, 0.598], [7.738, 1.923, 9.696], [5.094, 4.202, 9.14], [4.526, 5.259, 4.454], [7.833, 3.875, 8.012], [0.046, 7.049, 4.497], [9.828, 4.828, 5.395], [3.944, 5.859, 0.209], [8.417, 6.77, 1.142], [8.042, 7.247, 3.982], [8.51, 8.278, 9.855], [4.61, 9.922, 10.001], [7.282, 10.312, 8.329], [8.66, 2.611, 4.028], [0.641, 10.145, 1.014], [1.685, 1.887, 0.927], [6.398, 2.06, 1.097], [10.482, 7.77, 8.695], [0.642, 0.853, 3.525], [5.115, 9.096, 7.316], [10.4, 2.608, 9.823], [9.883, 0.184, 9.367], [0.228, 7.285, 0.872], [7.207, 4.602, 0.124], [4.364, 0.497, 5.766], [2.143, 6.214, 3.044], [3.925, 7.2, 8.737], [9.361, 1.1, 1.794], [9.781, 5.456, 2.727], [5.459, 1.58, 8.098], [3.212, 1.704, 3.5], [2.156, 8.663, 9.99], [9.612, 1.559, 6.067], [2.101, 3.618, 5.09], [1.541, 1.225, 6.266], [2.368, 8.251, 6.866], [4.347, 2.049, 10.469], [8.523, 8.197, 6.91], [9.406, 10.212, 4.348], [6.982, 1.828, 6.097], [9.877, 5.216, 9.662], [6.011, 7.863, 0.375], [7.08, 4.718, 2.897], [2.383, 3.754, 9.382]], "Ta": [[9.758, 7.355, 2.779], [8.607, 3.508, 9.847], [8.005, 0.89, 4.721]]}}, "structure_relaxed_by_dft": {"cubic_cell_side_angstrom": 10.643, "positions_angstrom": {"Al": [[0.391, 0.914, 10.63], [8.275, 5.079, 1.647], [0.694, 4.337, 8.97], [10.298, 10.268, 2.564], [2.669, 2.185, 10.12], [7.593, 0.895, 1.654], [0.232, 0.208, 5.32], [3.578, 5.293, 9.06], [9.69, 6.938, 10.246], [1.719, 1.97, 2.664], [1.476, 8.575, 1.093], [9.701, 2.712, 2.589], [7.625, 8.184, 5.428], [7.659, 8.523, 0.779], [3.344, 4.723, 5.694]], "Hf": [[8.822, 3.472, 6.201], [0.18, 1.375, 7.922], [5.812, 3.571, 7.373], [0.745, 5.006, 4.237], [5.395, 3.722, 0.527], [5.978, 0.808, 10.013], [4.341, 7.442, 6.561]], "Nb": [[1.681, 7.725, 8.483], [6.346, 5.715, 4.262], [8.989, 9.356, 8.287], [3.064, 1.811, 5.327], [1.862, 7.938, 4.603], [5.867, 0.084, 6.879], [3.822, 6.037, 2.236], [4.322, 8.165, 10.468]], "O": [[6.182, 7.179, 5.699], [6.845, 4.474, 5.715], [9.059, 3.551, 1.198], [8.943, 9.028, 2.052], [3.724, 7.972, 4.69], [10.37, 10.147, 7.06], [7.053, 9.9, 5.531], [3.241, 8.062, 1.479], [0.797, 8.627, 2.861], [4.237, 3.107, 6.152], [1.753, 5.844, 8.628], [6.999, 0.585, 3.245], [2.098, 6.048, 5.572], [4.185, 4.188, 2.027], [1.715, 1.036, 9.192], [10.525, 3.449, 7.597], [4.216, 5.376, 7.15], [0.659, 3.368, 2.927], [1.474, 9.62, 5.071], [5.426, 6.778, 2.761], [7.122, 10.242, 0.589], [7.758, 1.917, 9.701], [5.099, 4.229, 9.157], [4.504, 5.24, 4.432], [7.808, 3.872, 8.016], [0.041, 7.059, 4.511], [9.83, 4.814, 5.381], [3.923, 5.889, 0.219], [8.432, 6.782, 1.144], [8.056, 7.255, 3.979], [8.516, 8.281, 9.87], [4.627, 9.927, 10.003], [7.304, 10.318, 8.324], [8.674, 2.613, 4.027], [0.655, 10.157, 1.023], [1.705, 1.878, 0.932], [6.413, 2.07, 1.092], [10.492, 7.77, 8.707], [0.65, 0.856, 3.529], [5.127, 9.106, 7.316], [10.417, 2.594, 9.86], [9.902, 0.16, 9.388], [0.232, 7.306, 0.872], [7.231, 4.606, 0.122], [4.373, 0.516, 5.791], [2.107, 6.206, 3.024], [3.932, 7.214, 8.751], [9.37, 1.099, 1.796], [9.806, 5.464, 2.712], [5.489, 1.588, 8.11], [3.224, 1.715, 3.507], [2.166, 8.668, 10.009], [9.619, 1.562, 6.066], [2.091, 3.613, 5.087], [1.531, 1.235, 6.282], [2.382, 8.241, 6.874], [4.357, 2.069, 10.47], [8.535, 8.21, 6.899], [9.433, 10.21, 4.348], [7.001, 1.815, 6.103], [9.903, 5.227, 9.69], [6.015, 7.867, 0.393], [7.1, 4.737, 2.895], [2.384, 3.77, 9.405]], "Ta": [[9.773, 7.368, 2.781], [8.63, 3.509, 9.835], [8.023, 0.88, 4.72]]}}, "run_times": ["melt and quench on the learned potential PET-MAD-S 1.6 (with VASP's single points, to correct its pressure), 6 runs (97 to 99 atoms): 6,715 to 9,174 s each on 4 vCPUs (AMD EPYC).", "r²SCAN+rVV10 relaxation in VASP, 6 runs (97 to 99 atoms): 270 to 745 s each on 16 vCPUs (AMD EPYC, Intel Xeon).", "r²SCAN response to a field in VASP, 4 runs (97 to 99 atoms): 924 to 2,026 s each on 16 vCPUs (AMD EPYC, Intel Xeon).", "r²SCAN+rVV10 force constants in VASP, 4 runs (97 to 99 atoms): 606 to 1,348 s each on 16 vCPUs (AMD EPYC).", "r²SCAN+rVV10 elastic constants in VASP, 6 runs (97 to 99 atoms): 641 to 1,576 s each on 16 vCPUs (AMD EPYC, Intel Xeon).", "HSE06 levels in VASP, 4 runs (97 to 99 atoms): 162 to 255 s each on 16 vCPUs (AMD EPYC).", "r²SCAN optical spectrum in VASP, 4 runs (97 to 99 atoms): 531 to 1,367 s each on 16 vCPUs (AMD EPYC, Intel Xeon)."]}